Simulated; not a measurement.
{"formula": "SrSn3S4", "space_group": "Pm", "property": "point defect", "of": {"defect": "F on S's site", "site": ["S", "1a", 0.9171, 0, 0.7372]}, "method": {"name": "HSE06 supercell at one k-point, with the atoms held where r²SCAN+rVV10 left them after a search in PBEsol, and corrected for its size", "program": "VASP 6.6.1, with our DFT code for the band gap and the permittivities, our DFT code for the step to the valence-band top, and pydefect 0.10.1 for the correction", "known_error": "Twenty donors' levels were 0.13 eV from measured ones on average, but the eight deeper than 0.1 eV were 0.3 off and the worst 1.2. Any check of this hybrid's levels against measurement, here or in the notes, used r²SCAN's step from the supercell's highest filled level to the valence-band top. None was repeated with the hybrid's own step, which is used here. That step is calculated in our DFT code, and is taken to be the same in VASP."}, "notes": ["Charges from +1 to −1 were calculated, in a supercell of 48 atoms whose images lie 9.6 Å apart. There, at one mean-value k-point, away from Γ, VASP relaxed 13 defect structures with PBEsol, and then, with r²SCAN+rVV10, the best at each charge that the defect held. A relaxation stops, often at its first step in the second functional, once it is predicted to gain under 4 meV more in the first or 8 meV in the second, and that gain is counted. One that runs out of steps may have up to 50 meV left. The size correction (after Kumagai and Oba) uses a static permittivity of 20 to 37 by axis. Of three sites it is on the one that is lowest at a charge of +1, by 0.32 and 0.36 eV in PBEsol. Its other charges were started only there, and on another site its levels may differ. Of the four sites that S has, only three were calculated.", "Only the nearest neighbours are listed, so longer bonds may be left out."], "caution": "The crystal's structure or ground state is in some doubt; see the notes after the results.", "values": {"host_band_gap_eV": 1.08, "stable_charges": [1, -1], "transition_levels": [{"charges": "+1/-1", "above_valence_band_eV": 0.85, "below_conduction_band_eV": 0.23}]}, "structure": {"cell": {"a": 4.332, "b": 4.044, "c": 11.374, "beta": 92.04}, "sites": [["Sr", "1a", 0, 0, 0], ["Sn", "1a", 0.2075, 0, 0.5103], ["Sn", "1b", 0.5227, 0.5, 0.7302], ["Sn", "1b", 0.7185, 0.5, 0.2417], ["S", "1a", 0.3308, 0, 0.2518], ["S", "1a", 0.9171, 0, 0.7372], ["S", "1b", 0.4901, 0.5, 0.956], ["S", "1b", 0.8238, 0.5, 0.4628]], "relaxed_in": "r²SCAN+rVV10", "starting_structure": "a calculated one from the Open Quantum Materials Database"}, "ground_state": {"method": "r²SCAN+rVV10", "program": "our DFT code", "energy_above_hull_meV_per_atom": 32, "magnetic_order": "none"}, "notes_on_the_results": {"notes": ["VASP then ran HSE06 on three of the defect's structures and on the perfect cell, with the atoms held. Those are the states that were stable in r²SCAN or might become so, and the hybrid hasn't tested any other charge. The valence-band top is the perfect cell's highest level, moved by HSE06's own step from its k-point to the true top, and the gap of 1.1 eV is HSE06's by our DFT code. These values leave out spin–orbit coupling, which narrows the ground state's gap by 0.05 eV. The step from the perfect cell's highest filled level to the valence-band top is 0.49 eV, by two HSE06 runs in our DFT code on r²SCAN+rVV10's structures: the perfect supercell at its one k-point, and the crystal's own cell on a k-mesh. Having only one k-point shifts that level, usually downwards through the exact exchange, and counting the step from it cancels that error.", "As the Fermi level rises through the gap, the defect's charge goes from +1 to −1. (+1/−1) lies 0.85 eV above the valence-band top and 0.23 eV below the conduction-band bottom. It takes more than one electron at once (negative U), and there the charge 0 lies 0.23 eV higher by a hydrogen-like estimate.", "Counting from the valence-band top, the study from r²SCAN+rVV10's energies, in the same gap, has (+1/−1) at 0.80 eV.", "At a charge of +1, it has 2 Sn at 2.36 to 2.57 Å and 1 Sr at 2.46 Å, where S had 3 Sn at 2.65 to 2.91 Å and 1 Sr at 3.00 Å (of which 1 Sn is now 3.76 Å away), and lies 0.6 Å off the site. At a charge of −1, it has 1 Sn at 2.25 Å and 1 Sr at 2.38 Å, where S had 3 Sn at 2.65 to 2.91 Å and 1 Sr at 3.00 Å (of which 3 Sn are now 3.18 to 3.51 Å away), and lies 1.2 Å off the site.", "The remaining notes are on the crystal's structure and ground state.", "At its size, the gap in r²SCAN+rVV10 is typically 20 to 40% too narrow, by our tests, and can be under half the real one."]}, "run_times": {"this_property": ["Our DFT code, r²SCAN single point (8 atoms, 50 k-points): 10 s on 4 vCPUs (Intel Xeon Platinum 8259CL).", "Our DFT code, r²SCAN single point (8 atoms, 196 k-points): 3 s on one H100 GPU.", "Our DFT code, r²SCAN single point with band energies, 4 runs (8 atoms, 50 k-points): from 8 s (bands at 19 k-points) to 20 s (bands at 27 k-points) on 4 vCPUs, summing to 49 s.", "Our DFT code, r²SCAN single point with band energies (8 atoms, 50 k-points, bands at 41 k-points): 3 s on one H100 GPU.", "Our DFT code, HSE06 single point with band energies (8 atoms, 105 k-points, bands at 7 k-points): 3.3 min on 16 vCPUs (AMD EPYC).", "Our DFT code, r²SCAN single point with band energies (8 atoms, 96 k-points, bands at 4 k-points): 11 s on 4 vCPUs (AMD EPYC).", "Our DFT code, r²SCAN DFPT Γ-point phonons, permittivity and Born charges with their ground state (8 atoms, 120 k-points, 360-point k-mesh for the density and further k-points of its own for the field's response): 2.1 min on 16 vCPUs (AMD EPYC).", "pydefect, finite-size charge corrections, 14 runs: 2 s each on 4 vCPUs, summing to 28 s.", "Our DFT code, HSE06 single point of the perfect supercell for the step to the valence-band top (48 atoms, 1 k-point): 81 s on 16 vCPUs (Intel Xeon).", "Our DFT code, HSE06 single point with band edges for the step to the valence-band top (8 atoms, 108 k-points): 26 s on 16 vCPUs (Intel Xeon).", "Its runs, timed or not, include those on the perfect crystal, and the semilocal search for the defect's structures."]}}